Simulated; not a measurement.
{"formula": "Pd2HfAl", "space_group": "Fm-3m", "property": "relaxed structure and ground state", "method": {"name": "PBEsol", "program": "VASP 6.6.1", "in_general": "The crystal is relaxed with density functional theory in VASP, a plane-wave PAW code, using PBEsol, a GGA functional, with spin. DFT starts from a learned potential's guess (PET-MAD or PET-OMat) where that lies near the starting structure, and from the starting structure too where the guess goes far. A few collinear magnetic orders are tried wherever a moment survives, and the relaxation keeps the starting symmetry unless such an order lowers it. All this is at 0 K, for perfectly ordered crystals, without zero-point energy, spin–orbit coupling, a Hubbard U or long-range dispersion forces. VASP gives the energies, forces and stresses, and our own optimiser moves the atoms and the cell, with the stress corrected for the finite cutoff."}, "values": {"volume_Å3_per_atom": 16.01, "density_g_per_cm3": 10.85, "formation_energy_eV_per_atom": -0.84, "band_gap_eV": 0.0, "magnetic_order": "none"}, "structure": {"cell": {"a": 6.351}, "sites": [["Pd", "8c", 0.25, 0.25, 0.25], ["Hf", "4a", 0, 0, 0], ["Al", "4b", 0.5, 0.5, 0.5]], "relaxed_in": "PBEsol", "starting_structure": "a calculated one from the Materials Project", "before_relaxation": {"space_group": "Fm-3m", "cell": {"a": 6.379}, "sites": [["Pd", "8c", 0.25, 0.25, 0.25], ["Hf", "4a", 0, 0, 0], ["Al", "4b", 0.5, 0.5, 0.5]]}}, "notes_on_the_results": {"notes": ["Relaxed Pd₂HfAl: space group Fm-3m, 4 atoms in the primitive cell, 16.01 Å³ per atom, 10.85 g/cm³", "Neighbours: Pd has 4 Al at 2.75 Å, 4 Hf at 2.75 Å and 6 Pd at 3.18 Å. Hf has 8 Pd at 2.75 Å and 6 Al at 3.18 Å. Al has 8 Pd at 2.75 Å and 6 Hf at 3.18 Å.", "Formation energy: −0.840 eV per atom, from fcc Pd (space group Fm-3m, ferromagnetic in PBEsol, unlike the real metal), hcp Hf (space group P6_3/mmc) and fcc Al (space group Fm-3m).", "Magnetism: no moments. No lower state came from starting with parallel spins.", "Band gap (PBEsol): none, so it is a metal. The density of states at the Fermi level, averaged over about 0.1 eV, is 0.58 per eV per atom."]}, "run_times": {"this_calculation": ["VASP, PBEsol single point, 3 runs (4 atoms, light settings): from 10 s (7×7×7 k-mesh) to 19 s (4×4×4 k-mesh, spin-polarised) on 16 vCPUs, summing to 46 s.", "The learned potential PET-OMat, finite-difference Hessian to precondition DFT's relaxation, 2 runs (4 atoms): 7 s each on 4 vCPUs (Intel Xeon).", "VASP, PBEsol relaxation, 2 runs (4 atoms, 3 steps): 28 s (7×7×7 k-mesh) and 70 s (12×12×12 k-mesh) on 16 vCPUs (Intel Xeon).", "VASP, PBEsol single point with band energies (4 atoms, 9×9×9 k-mesh, bands at 72 k-points): 65 s on 16 vCPUs (Intel Xeon).", "Together these used 57 vCPU-minutes."]}}